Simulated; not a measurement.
{"formula": "Ca4SnS5", "space_group": "I4", "property": "Seebeck coefficient against doping and temperature", "of": {"carriers": "electrons"}, "method": {"name": "Boltzmann equation at a constant relaxation time, on HSE06's bands with spin–orbit coupling, as our own script fitted them to its levels and r²SCAN's", "program": "The DFT code and BoltzTraP2 26.3.1", "known_error": "In our only tests with gaps over 1 eV in r²SCAN, on three oxides and TiCoSb, whose gaps reach 2.2 eV, it fell short of all 14 measured coefficients, typically by a third."}, "notes": ["BoltzTraP2 interpolated the bands from 655 k-points that symmetry leaves distinct, and misses further points near the edges by about 1 meV.", "Each mass is that of one parabolic band with as many electrons and the same conductivity or Seebeck coefficient.", "The values without an axis are for grains of all orientations side by side.", "While one sign of carrier conducts, the coefficient depends on how the relaxation time changes with energy, and not on its length. The second set of values has scattering in proportion to the density of states, which in doped crystals missed measurements by more, nearly always falling short, and sometimes had the wrong sign.", "The highest power factor is sought among the dopings of 10¹⁷ to 10²¹ per cm³ that give the coefficient the carriers' own sign, and leave the Fermi level within 0.5 eV of the gap.", "Doping only moves the Fermi level in the static crystal's bands, which is crude at 10²¹ per cm³. Phonon drag and polarons are left out, and whether the crystal can be so doped or so heated isn't calculated.", "The remaining notes are on the crystal's structure and ground state.", "The gap in r²SCAN is typically 20 to 30% too narrow, by our tests."], "structure": {"cell": {"a": 9.07, "c": 5.732}, "sites": [["Ca", "8c", 0.1027, 0.3002, 0], ["Sn", "2a", 0, 0, 0.4941], ["S", "2a", 0, 0, 0.0238], ["S", "8c", 0.1028, 0.3054, 0.4988]], "relaxed_in": "r²SCAN", "starting_structure": "a calculated one from the Alexandria database"}, "values": {"net_doping_per_cm3": [1e+18, 1e+19, 1e+20, 1e+21], "seebeck_coefficient_microvolt_per_K": {"300 K": [-548, -356, -204, -62], "600 K": [-683, -485, -292, -99], "900 K": [-720, -522, -324, -123]}, "seebeck_coefficient_with_scattering_by_density_of_states_microvolt_per_K": {"300 K": [-450, -257, -99, -68], "600 K": [-591, -394, -217, -95], "900 K": [-668, -470, -280, -113]}, "seebeck_coefficient_by_axis_microvolt_per_K": {"a": {"300 K": [-514, -318, -146, -55], "600 K": [-629, -432, -244, -93], "900 K": [-689, -491, -297, -123]}, "c": {"300 K": [-594, -404, -259, -64], "600 K": [-714, -516, -317, -101], "900 K": [-734, -535, -335, -123]}}, "conductivity_over_relaxation_time_1e18_per_ohm_m_s": {"300 K": [0.066, 0.66, 6.9, 84], "600 K": [0.075, 0.75, 7.7, 81], "900 K": [0.077, 0.77, 7.7, 76]}, "conductivity_over_relaxation_time_by_axis_1e18_per_ohm_m_s": {"a": {"300 K": [0.056, 0.56, 5.1, 29], "600 K": [0.042, 0.41, 3.9, 29], "900 K": [0.035, 0.35, 3.4, 28]}, "c": {"300 K": [0.086, 0.87, 11, 200], "600 K": [0.14, 1.4, 15, 180], "900 K": [0.16, 1.6, 16, 170]}}, "fermi_level_above_the_conduction_band_bottom_eV": {"300 K": [-0.09, -0.02, 0.06, 0.2], "600 K": [-0.24, -0.12, 0.0, 0.19], "900 K": [-0.43, -0.25, -0.06, 0.18]}, "conductivity_mass_in_electron_masses": {"300 K": [0.43, 0.43, 0.41, 0.33], "600 K": [0.38, 0.37, 0.37, 0.35], "900 K": [0.37, 0.37, 0.37, 0.37]}, "seebeck_mass_in_electron_masses": {"300 K": [1.5, 1.6, 2.1, 2.1], "600 K": [2.2, 2.2, 2.2, 1.8], "900 K": [1.9, 1.9, 1.9, 1.6]}, "highest_power_factor_over_relaxation_time_1e10_W_per_m_K2_s": {"300 K": 59, "600 K": 100, "900 K": 130}, "doping_at_that_power_factor_per_cm3": {"300 K": 4e+20, "600 K": 5e+20, "900 K": 5e+20}, "seebeck_coefficient_at_that_power_factor_microvolt_per_K": {"300 K": -131, "600 K": -167, "900 K": -178}, "gap_of_these_bands_eV": 2.11}, "ground_state": {"method": "r²SCAN", "program": "dft", "energy_above_hull_meV_per_atom": 32, "magnetic_order": "none"}, "notes_on_the_results": {"notes": ["The bands are r²SCAN's, corrected by a fit to HSE06's own levels at 37 k-points. Near the edges the fit misses a point that is left out of it by about 2 meV, on average.", "The bands have a gap of 2.11 eV, against a gap of 1.68 eV in r²SCAN with spin–orbit coupling.", "Within 0.3 eV of their bottom, the conduction bands have minima at the zone-boundary point k = (0.5, 0.5, 0) (2 valleys), at the zone-boundary point k = (1, 0, 0) (one valley, 0.01 eV higher), at the zone-boundary point k = (0.5, 0, 0.5) (one valley, in one spin–orbit branch, 0.12 eV higher) and at the zone-boundary point k = (0.5, 0, 0.5) (4 valleys, in one spin–orbit branch, 0.12 eV higher). Here k is in the reciprocal axes of the conventional cell. Valleys with a barrier of under 15 meV between them count as one. Where the coupling parts the spins, a valley that is named for a point may lie beside it."]}, "run_times": {"this_property": ["r²SCAN+SOC single point with band energies, 8 runs (10 atoms, 45 k-points): from 12 s (bands at 11 k-points) to 2.5 min (bands at 153 k-points) on 16 vCPUs (Intel Xeon), summing to 7.0 min.", "r²SCAN+SOC single point with band energies (10 atoms, 45 k-points, bands at 3 k-points): 29 s on 4 vCPUs (Intel Xeon).", "Gaussian-process model of a hybrid's correction to the bands, 3 runs: 2 to 7 s each on 4 vCPUs (Intel Xeon), summing to 15 s.", "HSE06+SOC single point with band energies, 2 runs (10 atoms, 3×3×3 k-mesh, light settings): 1.8 min (bands at 13 k-points) and 2.9 min (bands at 18 k-points) on 16 vCPUs (Intel Xeon).", "BoltzTraP2, band interpolation and Boltzmann transport (10 atoms, 10 bands, 655 irreducible k-points): 29 s on 4 vCPUs (Intel Xeon).", "BoltzTraP2, band interpolation and search for valleys (10 atoms, 10 bands, 655 irreducible k-points): 16 s on 4 vCPUs (Intel Xeon).", "Together these used 3.2 vCPU-hours."]}}